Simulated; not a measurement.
{"step": "CH2OH* → HCHO* + H*", "face": "δ-Ni₂Si(100)", "about": "Part of a network of reactions for the thermal atomic layer deposition of Ni2Si on itself. The slab was cut from the crystal at rev-vdW-DF2's lattice (a = 5.016, b = 3.715, c = 7.040 Å), and is 6.9 Å thick, with its lowest 44% of atoms held and Ni outermost. In rev-vdW-DF2 it had the lowest surface energy, by only 1 to 3%, of 57 endings of 9 low-index faces that aren't polar, each in its smallest cell, at chemical potentials midway between those of the film's equilibria with its two neighbouring solids. In rev-vdW-DF2's tests of this slab with Cl, CO and an adatom, a finer k-mesh than the energies' moved an energy of adsorption by up to 0.007 eV (0.5%), a wider cell (where the site was the same) by 0.009 eV (0.7%), and more held layers by 0.07 eV (5.0%), where the percentages are of those energies' mean size. The film is taken to be this form of the crystal, though it may grow in another, or be amorphous.", "method": "Plane-wave PAW DFT in our DFT code. rev-vdW-DF2 made the structures and vibrations, from starts that learned potentials proposed, and r²SCAN+rVV10, optB88-vdW and RPBE are single points on those structures. optB88-vdW is close kin to rev-vdW-DF2, so their agreement shows little, and RPBE has no dispersion, so it binds large fragments too weakly. A star marks what is adsorbed. Each fragment is alone in its cell on a clean face, where a film that grows is crowded and rough. Energies are electronic, with no zero-point energy unless they say so. The slab is Ni48Si24, with its lowest 32 atoms held, in a cell of 1.05 nm² by 22.5 Å, with a dipole correction. Its k-mesh is 2×2 shifted for structures and 3×3 for energies, which are extrapolated from a Gaussian smearing of 0.2 eV. Each energy had a search for lower electronic states. rev-vdW-DF2's also tested for a magnet, and the other methods have spin only where it found one. Wavenumbers are with the slab held still, so by the reduced mass the stretch of a bond to one of its atoms is too low, by up to about half where that atom is much the lighter. Reactants and products are each at their lowest found, and apart, from runs that aren't among those timed here. Atoms count as bonded within 1.22 times the sum of their covalent radii plus 0.1 Å, and hollows of different stacking aren't told apart.", "search": "The learned potential PET-MAD began 18 scans and 40 guesses with the bonds half made, and refined the lowest, which it also tried at 24 other places. Another learned potential climbed from 32 copies of the lowest tops. DFT tried 4 of the lowest paths, and a lower one may exist. Moves between sites and conformers are taken to be faster than the step. One calculator jumped between all these structures, which is the likely cause of any warning on its trajectory's energy.", "known_errors": ["Against 15 barriers of small molecules on Ru, Rh, Ir and NiAl, derived from measurements (three are those of functionals that match molecular beams, one of them RPBE), the mean absolute error was 0.41 eV (46% of the mean size) in rev-vdW-DF2, 0.50 (55%) in r²SCAN+rVV10, 0.35 (39%) in optB88-vdW and 0.16 (18%) in RPBE. On average rev-vdW-DF2 put the 7 from the gas 0.56 eV (77%) too low, the 5 splittings on the surface 0.29 eV (31%) too low and the 3 recombinations 0.28 eV (22%) too high. In rev-vdW-DF2, 29 differences between them of over 0.2 eV (0.87 on average) were 58% off, and 86% had the right sign. So rev-vdW-DF2 missed our pass mark (0.2 eV and 25%, with differences under 50% off and 85% right in sign). RPBE met it. Trends between faces are barely tested. No measured case had a halogen, a precursor or a large ligand, or was on Mo or a silicide.", "A random 162 steps were searched again on PET-MAD alone, about three times as hard and from another seed. In rev-vdW-DF2 its top was over 0.1 eV lower (about 14% of a typical barrier) in 24, and that much higher in 11. Only 10 of the lower ones were converged saddles that lead to the products, and those were at most 0.5 eV lower.", "As a test of the program alone, VASP made r²SCAN+rVV10 single points on the same structures for 1099 steps of smaller fragments without spin. Its barriers differed from our DFT code's by a mean 0.004 eV (0.6% of their mean size), and by at most 0.03."], "outcome": "The top is a saddle that was converged on DFT's forces, with a negative curvature along its mode. DFT relaxations from its two sides gave the structures before and after it. Those could stop at 0.05 eV/Å, so either may be a shelf and no true minimum.", "top_above_the_reactants_eV": {"rev-vdW-DF2": 0.74, "r²SCAN+rVV10": 0.84, "optB88-vdW": 0.8, "RPBE": 0.77, "range": "0.10 eV, 13% of their mean size (0.10 eV without RPBE)"}, "reaction_energy_eV": {"rev-vdW-DF2": -0.08, "r²SCAN+rVV10": -0.07, "optB88-vdW": -0.09, "RPBE": -0.05, "range": "0.04 eV, of values near zero (0.02 eV without RPBE)", "signs": "agree"}, "rates": {"about": "By transition-state theory, at kT/h over the highest in free energy of the top and the two sides, with no tunnelling, diffusion or count of equivalent paths. Where two fragments meet, a constant is per site, and is to be multiplied by both coverages. The adsorbate's atoms vibrate harmonically on a rigid slab, with imaginary modes and those under 50 cm⁻¹ raised to that, which understates the entropy of what is loosely bound.", "°C": [200, 300, 400], "forward": {"rev-vdW-DF2_zero_point_change_to_the_top_eV": -0.21, "rev-vdW-DF2_prefactor_over_the_top_at_300_°C_per_s": "8.8e+12", "log10_rate_constant_per_s": {"rev-vdW-DF2": [7.3, 8.3, 9.0], "r²SCAN+rVV10": [6.2, 7.5, 8.3], "optB88-vdW": [6.7, 7.8, 8.6], "RPBE": [6.9, 8.0, 8.8], "range": [1.1, 0.8, 0.7], "range_without_RPBE": [1.1, 0.8, 0.7]}}, "backward": {"rev-vdW-DF2_zero_point_change_to_the_top_eV": -0.05, "rev-vdW-DF2_prefactor_over_the_top_at_300_°C_per_s": "7.1e+12", "log10_rate_constant_per_s": {"rev-vdW-DF2": [4.6, 6.1, 7.2], "r²SCAN+rVV10": [3.7, 5.3, 6.5], "optB88-vdW": [3.9, 5.5, 6.6], "RPBE": [4.6, 6.1, 7.1], "range": [0.9, 0.8, 0.7], "range_without_RPBE": [0.9, 0.8, 0.7]}}}, "in_rev-vdW-DF2": {"apart": {"CH2OH*": "C to 1 Ni; O to 1 Ni", "HCHO*": "C to 1 Ni; O to 1 Si", "H*": "H to 2 Ni"}, "along_the_path": {"before": {"eV_against_the_top_on_the_structures_mesh": -0.55, "parting_O4–H5_Å": 0.98, "bonded": "C to 1 Ni"}, "top": {"eV_against_the_top_on_the_structures_mesh": 0.0, "parting_O4–H5_Å": 1.39, "bonded": "C to 1 Ni; O to 1 Ni; H to 1 Ni"}, "after": {"eV_against_the_top_on_the_structures_mesh": -0.77, "parting_O4–H5_Å": 3.82, "bonded": "C to 1 Ni; O to 1 Ni; H to 2 Ni"}}, "at_the_top": {"bonds_to_the_slab_Å": {"C1–Ni(s)": [2.0], "O4–Ni(s)": [1.99], "H5–Ni(s)": [1.69]}, "own_bonds_Å": {"C1–H2": 1.1, "C1–H3": 1.1, "C1–O4": 1.34}, "bader_charge_e": -0.2, "bader_charges_e": {"C1": 0.46, "H2": 0.06, "H3": 0.07, "O4": -0.97, "H5": 0.18}, "work_function_eV": {"clean": 4.95, "with_it": 4.81}, "d_band_centre_of_the_bonded_atoms_when_clean_eV": -1.33, "largest_move_of_a_slab_atom_Å": 0.23, "wavenumbers_cm-1": "1063i 94 144 272 315 433 680 712 833 982 1142 1187 1427 2939 3038", "structure_Å": "C1 0.00 0.00 1.76; H2 -1.08 -0.18 1.66; H3 0.56 -0.69 2.41; O4 0.41 1.27 1.78; H5 -0.48 2.06 1.06; Ni(s) 1.09 0.38 0.13; Ni(s) -1.50 2.90 0.00"}}, "run_times": ["a search for a fragment's poses with the learned potential PET-MAD (77 atoms): 189 s on 16 vCPUs (AMD EPYC).", "a search for a step's saddles with the learned potential PET-MAD (77 atoms): 1,482 s on 16 vCPUs (AMD EPYC).", "rev-vdW-DF2 search for a saddle and its ends in our DFT code, with the learned potential PET-MAD choosing the steps, 2 runs (77 atoms): 429 to 703 s each on 16 vCPUs (AMD EPYC).", "rev-vdW-DF2 relaxation of a slab in our DFT code (72 atoms): 23 s on 16 vCPUs (AMD EPYC).", "rev-vdW-DF2 single point on a slab in our DFT code, with a search for lower electronic states, 3 runs (72 to 77 atoms): 21 to 225 s each on 16 vCPUs (AMD EPYC).", "r²SCAN+rVV10 single point on a slab in our DFT code, with a search for lower electronic states, 2 runs (72 to 77 atoms): 89 to 127 s each on 16 vCPUs (AMD EPYC).", "optB88-vdW single point on a slab in our DFT code, with a search for lower electronic states, 2 runs (72 to 77 atoms): 32 to 54 s each on 16 vCPUs (AMD EPYC).", "RPBE single point on a slab in our DFT code, with a search for lower electronic states, 2 runs (72 to 77 atoms): 26 to 66 s each on 16 vCPUs (AMD EPYC, Intel Xeon).", "searches for saddles and their ends with a learned potential, and not DFT (77 atoms): 17 s on one shared H100.", "rev-vdW-DF2 force constants of an adsorbate by finite differences in our DFT code (77 atoms): 390 s on 16 vCPUs (AMD EPYC)."]}